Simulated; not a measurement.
{"material": "amorphous Hf₀.₈Ta₀.₂O₁.₂₈N₀.₅₅ on 4H-SiC", "family": "amorphous insulators on GaN and silicon carbide", "design": {"channel": "4H-SiC", "host": "Hf", "guest": "Ta", "share": 0.2, "nitrogen": 0.3}, "what": "one periodic stack of amorphous Hf₀.₈Ta₀.₂O₁.₂₈N₀.₅₅ and 4H-SiC(0001), with two interfaces", "formula": "Hf28Ta7C120H24N23O51Si120", "method": "Quenched from the melt with the learned potential PET-MAD, and partly relaxed in r²SCAN with the channel's inner planes held. The barriers use this stack's line-up, HSE06 edges for the channel, and dielectric-dependent PBE0 edges for the vibrating glass. The channel is two mirrored halves, whose backs are capped with hydrogen and face each other across a gap.", "check_against_measurements": {"summary": "Barriers for holes were compared with 18 photoemission values from three groups, mostly of simple oxides on GaN. A change of insulator within one group's values was 0.63 eV off, against 1.03 eV for predicting no change, but among the metal oxides alone it was hardly better than predicting no change. Barriers for electrons failed the same check (1.6 eV off, no better than no change), and oxynitrides, the interface's own dipole and the other properties are unchecked.", "properties": {"barrier for holes": {"bar": "missed, with an error in a change of 0.63 eV, where 0.5 was allowed and predicting no change gives 1.03", "least_change_taken_as_resolved": "0.65 eV"}}, "failed": {"barrier for electrons": "an error in a change of 1.63 eV, against a bar of 0.50 and 1.60 for predicting no change"}}, "known_limit": "Against 12 measured cases on GaN and SiC, ten of this method's conduction edges were within about 0.8 eV, as often high as low. MgO's was about 3 eV too low, and that of an oxide of Al and Ti 1.5 eV too high. So a change in the barrier for electrons between insulators was no better than predicting none.", "caveats": ["By our own rule, a cell is partly crystallised if its cations' strongest Bragg peak is over half a perfect crystal's. Glassy ones have 0.15 to 0.4 of it, and some lie between.", "The hybrid's gaps of these glasses can miss those of real films by about 2 eV either way. Silica's is 9.9 eV against a measured 8.9 (Afanas'ev and Stesmans, 2000), and MgO's barriers on GaN are 2.3 eV for holes and 0.1 for electrons, against a measured 1.2 and 2.8 (Supardan and colleagues, 2019)."], "against_photoemission": "This very pair wasn't compared. In the check's HfO₂ on 4H-SiC, the insulator's conduction edge over the channel's valence edge is 0.23 eV above one group's measured value, and the barrier for holes is 0.57 eV above one group's measured value. Nitrogen moves the valence edge, and this design may miss by another amount.", "quench_ps": 13.8, "partly_crystallised": false, "strongest_bragg_peak_of_the_cations": 0.231, "barriers_ev": {"electrons": 0.109, "holes": 0.868}, "r2scan_gap_at_one_k_point_ev": 2.636, "largest_force_left_ev_angstrom": 0.107, "structure_from_learned_potential": {"lattice_angstrom": [[9.228, 5.328, 0.0], [-9.228, 5.328, 0.0], [0.0, 0.0, 43.901]], "sites_fractional": [["Si", 0.9983, 0.4988, 0.6268], ["Si", 0.1713, 0.837, 0.6263], ["Si", 0.0056, 0.0073, 0.6231], ["Si", 0.1679, 0.3418, 0.6215], ["Si", 0.3386, 0.6731, 0.6259], ["Si", 0.3339, 0.1698, 0.6212], ["Si", 0.5017, 0.5062, 0.6228], ["Si", 0.669, 0.8372, 0.624], ["Si", 0.501, 0.0081, 0.6251], ["Si", 0.6708, 0.3428, 0.625], ["Si", 0.8383, 0.6777, 0.6259], ["Si", 0.8372, 0.1722, 0.6247], ["C", 0.1672, 0.6675, 0.6124], ["C", 0.3339, 0.0019, 0.6095], ["C", 0.1689, 0.173, 0.6085], ["C", 0.3354, 0.5076, 0.6091], ["C", 0.5023, 0.8407, 0.6106], ["C", 0.503, 0.3374, 0.6097], ["C", 0.6714, 0.6723, 0.6094], ["C", 0.8364, 0.0047, 0.6105], ["C", 0.6692, 0.1733, 0.6113], ["C", 0.8367, 0.5076, 0.6115], ["C", 0.0058, 0.8395, 0.6108], ["C", 0.9991, 0.3375, 0.6091], ["Si", 0.1665, 0.6663, 0.5681], ["Si", 0.3331, 0.9994, 0.5667], ["Si", 0.1667, 0.1674, 0.5661], ["Si", 0.3337, 0.5021, 0.5666], ["Si", 0.5, 0.8344, 0.5673], ["Si", 0.5011, 0.3342, 0.5666], ["Si", 0.6679, 0.6677, 0.5669], ["Si", 0.8337, 0.0007, 0.5671], ["Si", 0.667, 0.1678, 0.5674], ["Si", 0.834, 0.5015, 0.5677], ["Si", 0.0011, 0.834, 0.5673], ["Si", 0.9994, 0.3344, 0.5666], ["C", 0.1667, 0.5, 0.5527], ["C", 0.3333, 0.8333, 0.5527], ["C", 0.1667, 1.0, 0.5527], ["C", 0.3333, 0.3333, 0.5527], ["C", 0.5, 0.6667, 0.5527], ["C", 0.5, 0.1667, 0.5527], ["C", 0.6667, 0.5, 0.5527], ["C", 0.8333, 0.8333, 0.5527], ["C", 0.6667, 1.0, 0.5527], ["C", 0.8333, 0.3333, 0.5527], ["C", 0.0, 0.6667, 0.5527], ["C", 0.0, 0.1667, 0.5527], ["Si", 0.1667, 0.5, 0.5095], ["Si", 0.3333, 0.8333, 0.5095], ["Si", 0.1667, 1.0, 0.5095], ["Si", 0.3333, 0.3333, 0.5095], ["Si", 0.5, 0.6667, 0.5095], ["Si", 0.5, 0.1667, 0.5095], ["Si", 0.6667, 0.5, 0.5095], ["Si", 0.8333, 0.8333, 0.5095], ["Si", 0.6667, 1.0, 0.5095], ["Si", 0.8333, 0.3333, 0.5095], ["Si", 0.0, 0.6667, 0.5095], ["Si", 0.0, 0.1667, 0.5095], ["C", 0.1667, 0.6667, 0.4952], ["C", 0.3333, 0.0, 0.4952], ["C", 0.1667, 0.1667, 0.4952], ["C", 0.3333, 0.5, 0.4952], ["C", 0.5, 0.8333, 0.4952], ["C", 0.5, 0.3333, 0.4952], ["C", 0.6667, 0.6667, 0.4952], ["C", 0.8333, 0.0, 0.4952], ["C", 0.6667, 0.1667, 0.4952], ["C", 0.8333, 0.5, 0.4952], ["C", 0.0, 0.8333, 0.4952], ["C", 0.0, 0.3333, 0.4952], ["Si", 0.1667, 0.6667, 0.4522], ["Si", 0.3333, 0.0, 0.4522], ["Si", 0.1667, 0.1667, 0.4522], ["Si", 0.3333, 0.5, 0.4522], ["Si", 0.5, 0.8333, 0.4522], ["Si", 0.5, 0.3333, 0.4522], ["Si", 0.6667, 0.6667, 0.4522], ["Si", 0.8333, 0.0, 0.4522], ["Si", 0.6667, 0.1667, 0.4522], ["Si", 0.8333, 0.5, 0.4522], ["Si", 0.0, 0.8333, 0.4522], ["Si", 0.0, 0.3333, 0.4522], ["C", 1.0, 0.5, 0.438], ["C", 0.1667, 0.8333, 0.438], ["C", 0.0, 0.0, 0.438], ["C", 0.1667, 0.3333, 0.438], ["C", 0.3333, 0.6667, 0.438], ["C", 0.3333, 0.1667, 0.438], ["C", 0.5, 0.5, 0.438], ["C", 0.6667, 0.8333, 0.438], ["C", 0.5, 1.0, 0.438], ["C", 0.6667, 0.3333, 0.438], ["C", 0.8333, 0.6667, 0.438], ["C", 0.8333, 0.1667, 0.438], ["Si", 1.0, 0.5, 0.3948], ["Si", 0.1667, 0.8333, 0.3948], ["Si", 0.0, 0.0, 0.3948], ["Si", 0.1667, 0.3333, 0.3948], ["Si", 0.3333, 0.6667, 0.3948], ["Si", 0.3333, 0.1667, 0.3948], ["Si", 0.5, 0.5, 0.3948], ["Si", 0.6667, 0.8333, 0.3948], ["Si", 0.5, 1.0, 0.3948], ["Si", 0.6667, 0.3333, 0.3948], ["Si", 0.8333, 0.6667, 0.3948], ["Si", 0.8333, 0.1667, 0.3948], ["C", 0.1667, 0.6667, 0.3805], ["C", 0.3333, 0.0, 0.3805], ["C", 0.1667, 0.1667, 0.3805], ["C", 0.3333, 0.5, 0.3805], ["C", 0.5, 0.8333, 0.3805], ["C", 0.5, 0.3333, 0.3805], ["C", 0.6667, 0.6667, 0.3805], ["C", 0.8333, 0.0, 0.3805], ["C", 0.6667, 0.1667, 0.3805], ["C", 0.8333, 0.5, 0.3805], ["C", 0.0, 0.8333, 0.3805], ["C", 0.0, 0.3333, 0.3805], ["H", 0.1667, 0.6667, 0.3561], ["H", 0.3333, 0.0, 0.3561], ["H", 0.1667, 0.1667, 0.3561], ["H", 0.3333, 0.5, 0.3561], ["H", 0.5, 0.8333, 0.3561], ["H", 0.5, 0.3333, 0.3561], ["H", 0.6667, 0.6667, 0.3561], ["H", 0.8333, 0.0, 0.3561], ["H", 0.6667, 0.1667, 0.3561], ["H", 0.8333, 0.5, 0.3561], ["H", 0.0, 0.8333, 0.3561], ["H", 0.0, 0.3333, 0.3561], ["Si", 0.9965, 0.4981, 0.0004], ["Si", 0.1598, 0.8319, 0.0011], ["Si", 0.9916, 0.9932, 0.9986], ["Si", 0.1599, 0.3302, 0.9996], ["Si", 0.3278, 0.666, 0.9992], ["Si", 0.3291, 0.164, 0.9983], ["Si", 0.4962, 0.498, 0.9998], ["Si", 0.6582, 0.8267, 0.0003], ["Si", 0.4936, 0.996, 0.0001], ["Si", 0.6664, 0.3294, 0.0], ["Si", 0.8278, 0.6634, 0.0008], ["Si", 0.8285, 0.1601, 0.9992], ["C", 0.1629, 0.6651, 0.0142], ["C", 0.3289, 0.9988, 0.0142], ["C", 0.1611, 0.1623, 0.0128], ["C", 0.3293, 0.4988, 0.0131], ["C", 0.4942, 0.8303, 0.014], ["C", 0.4981, 0.3313, 0.0131], ["C", 0.661, 0.6625, 0.0144], ["C", 0.8275, 0.9943, 0.014], ["C", 0.6622, 0.1618, 0.014], ["C", 0.8296, 0.4972, 0.0143], ["C", 0.9941, 0.8306, 0.0146], ["C", 0.9948, 0.3299, 0.0141], ["Si", 0.1663, 0.6663, 0.0574], ["Si", 0.3327, 0.0002, 0.0573], ["Si", 0.1654, 0.1655, 0.0567], ["Si", 0.3327, 0.5, 0.057], ["Si", 0.499, 0.8329, 0.0573], ["Si", 0.4998, 0.333, 0.057], ["Si", 0.6656, 0.6659, 0.0575], ["Si", 0.8326, 0.9992, 0.0571], ["Si", 0.6659, 0.1657, 0.0572], ["Si", 0.8326, 0.4993, 0.0575], ["Si", 0.9991, 0.8333, 0.0575], ["Si", 0.9991, 0.3325, 0.0572], ["C", 0.1667, 0.5, 0.0716], ["C", 0.3333, 0.8333, 0.0716], ["C", 0.1667, 1.0, 0.0716], ["C", 0.3333, 0.3333, 0.0716], ["C", 0.5, 0.6667, 0.0716], ["C", 0.5, 0.1667, 0.0716], ["C", 0.6667, 0.5, 0.0716], ["C", 0.8333, 0.8333, 0.0716], ["C", 0.6667, 1.0, 0.0716], ["C", 0.8333, 0.3333, 0.0716], ["C", 0.0, 0.6667, 0.0716], ["C", 0.0, 0.1667, 0.0716], ["Si", 0.1667, 0.5, 0.1147], ["Si", 0.3333, 0.8333, 0.1147], ["Si", 0.1667, 1.0, 0.1147], ["Si", 0.3333, 0.3333, 0.1147], ["Si", 0.5, 0.6667, 0.1147], ["Si", 0.5, 0.1667, 0.1147], ["Si", 0.6667, 0.5, 0.1147], ["Si", 0.8333, 0.8333, 0.1147], ["Si", 0.6667, 1.0, 0.1147], ["Si", 0.8333, 0.3333, 0.1147], ["Si", 0.0, 0.6667, 0.1147], ["Si", 0.0, 0.1667, 0.1147], ["C", 0.1667, 0.6667, 0.1291], ["C", 0.3333, 0.0, 0.1291], ["C", 0.1667, 0.1667, 0.1291], ["C", 0.3333, 0.5, 0.1291], ["C", 0.5, 0.8333, 0.1291], ["C", 0.5, 0.3333, 0.1291], ["C", 0.6667, 0.6667, 0.1291], ["C", 0.8333, 0.0, 0.1291], ["C", 0.6667, 0.1667, 0.1291], ["C", 0.8333, 0.5, 0.1291], ["C", 0.0, 0.8333, 0.1291], ["C", 0.0, 0.3333, 0.1291], ["Si", 0.1667, 0.6667, 0.1721], ["Si", 0.3333, 0.0, 0.1721], ["Si", 0.1667, 0.1667, 0.1721], ["Si", 0.3333, 0.5, 0.1721], ["Si", 0.5, 0.8333, 0.1721], ["Si", 0.5, 0.3333, 0.1721], ["Si", 0.6667, 0.6667, 0.1721], ["Si", 0.8333, 0.0, 0.1721], ["Si", 0.6667, 0.1667, 0.1721], ["Si", 0.8333, 0.5, 0.1721], ["Si", 0.0, 0.8333, 0.1721], ["Si", 0.0, 0.3333, 0.1721], ["C", 1.0, 0.5, 0.1863], ["C", 0.1667, 0.8333, 0.1863], ["C", 0.0, 0.0, 0.1863], ["C", 0.1667, 0.3333, 0.1863], ["C", 0.3333, 0.6667, 0.1863], ["C", 0.3333, 0.1667, 0.1863], ["C", 0.5, 0.5, 0.1863], ["C", 0.6667, 0.8333, 0.1863], ["C", 0.5, 1.0, 0.1863], ["C", 0.6667, 0.3333, 0.1863], ["C", 0.8333, 0.6667, 0.1863], ["C", 0.8333, 0.1667, 0.1863], ["Si", 1.0, 0.5, 0.2294], ["Si", 0.1667, 0.8333, 0.2294], ["Si", 0.0, 0.0, 0.2294], ["Si", 0.1667, 0.3333, 0.2294], ["Si", 0.3333, 0.6667, 0.2294], ["Si", 0.3333, 0.1667, 0.2294], ["Si", 0.5, 0.5, 0.2294], ["Si", 0.6667, 0.8333, 0.2294], ["Si", 0.5, 1.0, 0.2294], ["Si", 0.6667, 0.3333, 0.2294], ["Si", 0.8333, 0.6667, 0.2294], ["Si", 0.8333, 0.1667, 0.2294], ["C", 0.1667, 0.6667, 0.2438], ["C", 0.3333, 0.0, 0.2438], ["C", 0.1667, 0.1667, 0.2438], ["C", 0.3333, 0.5, 0.2438], ["C", 0.5, 0.8333, 0.2438], ["C", 0.5, 0.3333, 0.2438], ["C", 0.6667, 0.6667, 0.2438], ["C", 0.8333, 0.0, 0.2438], ["C", 0.6667, 0.1667, 0.2438], ["C", 0.8333, 0.5, 0.2438], ["C", 0.0, 0.8333, 0.2438], ["C", 0.0, 0.3333, 0.2438], ["H", 0.1667, 0.6667, 0.2682], ["H", 0.3333, 0.0, 0.2682], ["H", 0.1667, 0.1667, 0.2682], ["H", 0.3333, 0.5, 0.2682], ["H", 0.5, 0.8333, 0.2682], ["H", 0.5, 0.3333, 0.2682], ["H", 0.6667, 0.6667, 0.2682], ["H", 0.8333, 0.0, 0.2682], ["H", 0.6667, 0.1667, 0.2682], ["H", 0.8333, 0.5, 0.2682], ["H", 0.0, 0.8333, 0.2682], ["H", 0.0, 0.3333, 0.2682], ["Hf", 0.4889, 0.2027, 0.69], ["O", 0.3287, 0.005, 0.8063], ["O", 0.6466, 0.8146, 0.9628], ["N", 0.4745, 0.9194, 0.7711], ["N", 0.8974, 0.0881, 0.8402], ["N", 0.3407, 0.1753, 0.959], ["N", 0.4984, 0.5256, 0.6605], ["Hf", 0.9231, 0.9136, 0.8168], ["Ta", 0.9488, 0.8672, 0.6956], ["Hf", 0.7853, 0.7414, 0.7545], ["Hf", 0.7675, 0.5743, 0.8161], ["N", 0.6048, 0.397, 0.8427], ["O", 0.1083, 0.0403, 0.7166], ["N", 0.5399, 0.9778, 0.8397], ["N", 0.9148, 0.4593, 0.7242], ["N", 0.2281, 0.2705, 0.8944], ["O", 0.0247, 0.0218, 0.661], ["O", 0.9525, 0.4162, 0.895], ["O", 0.7844, 0.1572, 0.7757], ["Hf", 0.3882, 0.0854, 0.7639], ["O", 0.1646, 0.3348, 0.9622], ["O", 0.0777, 0.4385, 0.8364], ["O", 0.6643, 0.8321, 0.661], ["N", 0.3825, 0.0289, 0.718], ["Hf", 0.0956, 0.1717, 0.755], ["O", 0.6164, 0.3439, 0.725], ["O", 0.9896, 0.4947, 0.9631], ["Hf", 0.9776, 0.7669, 0.9286], ["O", 0.4882, 0.0247, 0.6626], ["N", 0.1514, 0.8299, 0.9615], ["O", 0.083, 0.9538, 0.9017], ["O", 0.3868, 0.524, 0.7734], ["O", 0.6351, 0.8935, 0.8931], ["O", 0.1897, 0.841, 0.6638], ["O", 0.5711, 0.2305, 0.7829], ["O", 0.6443, 0.5979, 0.7158], ["O", 0.5233, 0.3504, 0.9122], ["O", 0.808, 0.8888, 0.7162], ["Ta", 0.9311, 0.3129, 0.6964], ["Hf", 0.1872, 0.2145, 0.6864], ["O", 0.8052, 0.7939, 0.9143], ["O", 0.8961, 0.1167, 0.902], ["Ta", 0.382, 0.8494, 0.8125], ["N", 0.219, 0.6608, 0.7849], ["Hf", 0.7936, 0.5361, 0.6978], ["O", 0.476, 0.99, 0.962], ["O", 0.8815, 0.4558, 0.7863], ["O", 0.4051, 0.6832, 0.8318], ["N", 0.5039, 0.8417, 0.7124], ["Hf", 0.7293, 0.0863, 0.8704], ["Hf", 0.646, 0.5875, 0.9257], ["O", 0.6436, 0.5282, 0.7715], ["Hf", 0.5385, 0.1785, 0.8292], ["Hf", 0.0506, 0.1051, 0.8779], ["O", 0.4927, 0.4987, 0.961], ["Hf", 0.8017, 0.9664, 0.9367], ["O", 0.9697, 0.9717, 0.9608], ["O", 0.8093, 0.5526, 0.9126], ["N", 0.9323, 0.7389, 0.7875], ["O", 0.6711, 0.3538, 0.6636], ["Hf", 0.662, 0.9729, 0.7452], ["O", 0.3818, 0.984, 0.9089], ["N", 0.8276, 0.1514, 0.9601], ["Hf", 0.9091, 0.2566, 0.8143], ["O", 0.678, 0.3168, 0.9616], ["Ta", 0.531, 0.67, 0.6869], ["N", 0.5188, 0.5735, 0.8889], ["Ta", 0.2865, 0.8126, 0.9375], ["O", 0.3277, 0.1684, 0.6588], ["N", 0.8557, 0.7014, 0.6652], ["O", 0.3861, 0.3134, 0.7053], ["O", 0.8491, 0.1834, 0.6618], ["O", 0.3867, 0.145, 0.862], ["Hf", 0.0742, 0.5848, 0.8661], ["N", 0.0636, 0.2696, 0.7168], ["O", 0.7493, 0.1734, 0.7181], ["O", 0.3232, 0.6823, 0.9611], ["O", 0.22, 0.7852, 0.8453], ["N", 0.1442, 0.732, 0.905], ["Hf", 0.2536, 0.4914, 0.8093], ["N", 0.3167, 0.2395, 0.7611], ["Hf", 0.3113, 0.3251, 0.937], ["Ta", 0.342, 0.8559, 0.6948], ["O", 0.6839, 0.2116, 0.9048], ["O", 0.3594, 0.6937, 0.6637], ["O", 0.9791, 0.4743, 0.6644], ["O", 0.0896, 0.3074, 0.7861], ["O", 0.9288, 0.9869, 0.773], ["Hf", 0.7538, 0.3121, 0.7542], ["N", 0.7352, 0.7428, 0.832], ["N", 0.9397, 0.7254, 0.7247], ["O", 0.8219, 0.663, 0.9636], ["O", 0.2155, 0.718, 0.7253], ["N", 0.9023, 0.5817, 0.8508], ["Hf", 0.8641, 0.3304, 0.9365], ["O", 0.16, 0.3429, 0.6583], ["N", 0.7549, 0.2572, 0.8428], ["O", 0.6229, 0.7843, 0.7622], ["Hf", 0.5782, 0.7399, 0.8604], ["Hf", 0.5031, 0.1677, 0.9341], ["Hf", 0.3765, 0.6987, 0.7507], ["O", 0.3206, 0.3805, 0.8324], ["Hf", 0.7521, 0.4089, 0.8757], ["O", 0.093, 0.9849, 0.845], ["Ta", 0.4622, 0.4344, 0.7452], ["Hf", 0.2311, 0.94, 0.8732], ["O", 0.3876, 0.5484, 0.72], ["Hf", 0.0303, 0.6356, 0.7607], ["Hf", 0.4197, 0.3651, 0.8679]]}, "structure_after_r2scan": {"lattice_angstrom": [[9.228, 5.328, 0.0], [-9.228, 5.328, 0.0], [0.0, 0.0, 43.901]], "sites_fractional": [["Si", 0.9969, 0.499, 0.6257], ["Si", 0.1637, 0.8365, 0.626], ["Si", 0.0043, 0.0062, 0.6241], ["Si", 0.1649, 0.3388, 0.6235], ["Si", 0.3346, 0.6749, 0.6252], ["Si", 0.3369, 0.1686, 0.6212], ["Si", 0.5025, 0.5072, 0.6241], ["Si", 0.6699, 0.8361, 0.6235], ["Si", 0.5006, 0.0026, 0.624], ["Si", 0.6694, 0.3393, 0.6237], ["Si", 0.8331, 0.6726, 0.6256], ["Si", 0.8362, 0.1706, 0.6247], ["C", 0.164, 0.6687, 0.6118], ["C", 0.3324, 0.9988, 0.6096], ["C", 0.1698, 0.1728, 0.6097], ["C", 0.3327, 0.5054, 0.6109], ["C", 0.5024, 0.8376, 0.6101], ["C", 0.5025, 0.3379, 0.6096], ["C", 0.6691, 0.6704, 0.6089], ["C", 0.8366, 0.0048, 0.6104], ["C", 0.668, 0.1701, 0.6107], ["C", 0.835, 0.5054, 0.6107], ["C", 0.0004, 0.8375, 0.6104], ["C", 0.9995, 0.3369, 0.6096], ["Si", 0.1656, 0.6667, 0.5678], ["Si", 0.3327, 0.9986, 0.5667], ["Si", 0.1669, 0.1677, 0.5666], ["Si", 0.3331, 0.5013, 0.5673], ["Si", 0.5003, 0.8339, 0.5671], ["Si", 0.501, 0.3347, 0.5667], ["Si", 0.6675, 0.6672, 0.5667], ["Si", 0.834, 0.0007, 0.5671], ["Si", 0.667, 0.167, 0.5672], ["Si", 0.8338, 0.5013, 0.5673], ["Si", 0.9997, 0.8336, 0.5673], ["Si", 0.9999, 0.3342, 0.5668], ["C", 0.1667, 0.5, 0.5527], ["C", 0.3333, 0.8333, 0.5527], ["C", 0.1667, 1.0, 0.5527], ["C", 0.3333, 0.3333, 0.5527], ["C", 0.5, 0.6667, 0.5527], ["C", 0.5, 0.1667, 0.5527], ["C", 0.6667, 0.5, 0.5527], ["C", 0.8333, 0.8333, 0.5527], ["C", 0.6667, 1.0, 0.5527], ["C", 0.8333, 0.3333, 0.5527], ["C", 0.0, 0.6667, 0.5527], ["C", 0.0, 0.1667, 0.5527], ["Si", 0.1667, 0.5, 0.5095], ["Si", 0.3333, 0.8333, 0.5095], ["Si", 0.1667, 1.0, 0.5095], ["Si", 0.3333, 0.3333, 0.5095], ["Si", 0.5, 0.6667, 0.5095], ["Si", 0.5, 0.1667, 0.5095], ["Si", 0.6667, 0.5, 0.5095], ["Si", 0.8333, 0.8333, 0.5095], ["Si", 0.6667, 1.0, 0.5095], ["Si", 0.8333, 0.3333, 0.5095], ["Si", 0.0, 0.6667, 0.5095], ["Si", 0.0, 0.1667, 0.5095], ["C", 0.1667, 0.6667, 0.4952], ["C", 0.3333, 0.0, 0.4952], ["C", 0.1667, 0.1667, 0.4952], ["C", 0.3333, 0.5, 0.4952], ["C", 0.5, 0.8333, 0.4952], ["C", 0.5, 0.3333, 0.4952], ["C", 0.6667, 0.6667, 0.4952], ["C", 0.8333, 0.0, 0.4952], ["C", 0.6667, 0.1667, 0.4952], ["C", 0.8333, 0.5, 0.4952], ["C", 0.0, 0.8333, 0.4952], ["C", 0.0, 0.3333, 0.4952], ["Si", 0.1667, 0.6667, 0.4522], ["Si", 0.3333, 0.0, 0.4522], ["Si", 0.1667, 0.1667, 0.4522], ["Si", 0.3333, 0.5, 0.4522], ["Si", 0.5, 0.8333, 0.4522], ["Si", 0.5, 0.3333, 0.4522], ["Si", 0.6667, 0.6667, 0.4522], ["Si", 0.8333, 0.0, 0.4522], ["Si", 0.6667, 0.1667, 0.4522], ["Si", 0.8333, 0.5, 0.4522], ["Si", 0.0, 0.8333, 0.4522], ["Si", 0.0, 0.3333, 0.4522], ["C", 1.0, 0.5, 0.438], ["C", 0.1667, 0.8333, 0.438], ["C", 0.0, 0.0, 0.438], ["C", 0.1667, 0.3333, 0.438], ["C", 0.3333, 0.6667, 0.438], ["C", 0.3333, 0.1667, 0.438], ["C", 0.5, 0.5, 0.438], ["C", 0.6667, 0.8333, 0.438], ["C", 0.5, 1.0, 0.438], ["C", 0.6667, 0.3333, 0.438], ["C", 0.8333, 0.6667, 0.438], ["C", 0.8333, 0.1667, 0.438], ["Si", 1.0, 0.5, 0.3948], ["Si", 0.1667, 0.8333, 0.3948], ["Si", 0.0, 0.0, 0.3948], ["Si", 0.1667, 0.3333, 0.3948], ["Si", 0.3333, 0.6667, 0.3948], ["Si", 0.3333, 0.1667, 0.3948], ["Si", 0.5, 0.5, 0.3948], ["Si", 0.6667, 0.8333, 0.3948], ["Si", 0.5, 1.0, 0.3948], ["Si", 0.6667, 0.3333, 0.3948], ["Si", 0.8333, 0.6667, 0.3948], ["Si", 0.8333, 0.1667, 0.3948], ["C", 0.1667, 0.6667, 0.3805], ["C", 0.3333, 0.0, 0.3805], ["C", 0.1667, 0.1667, 0.3805], ["C", 0.3333, 0.5, 0.3805], ["C", 0.5, 0.8333, 0.3805], ["C", 0.5, 0.3333, 0.3805], ["C", 0.6667, 0.6667, 0.3805], ["C", 0.8333, 0.0, 0.3805], ["C", 0.6667, 0.1667, 0.3805], ["C", 0.8333, 0.5, 0.3805], ["C", 0.0, 0.8333, 0.3805], ["C", 0.0, 0.3333, 0.3805], ["H", 0.1667, 0.6667, 0.3561], ["H", 0.3333, 0.0, 0.3561], ["H", 0.1667, 0.1667, 0.3561], ["H", 0.3333, 0.5, 0.3561], ["H", 0.5, 0.8333, 0.3561], ["H", 0.5, 0.3333, 0.3561], ["H", 0.6667, 0.6667, 0.3561], ["H", 0.8333, 0.0, 0.3561], ["H", 0.6667, 0.1667, 0.3561], ["H", 0.8333, 0.5, 0.3561], ["H", 0.0, 0.8333, 0.3561], ["H", 0.0, 0.3333, 0.3561], ["Si", 0.9996, 0.4969, 0.0007], ["Si", 0.1635, 0.8299, 0.0009], ["Si", 0.9951, 0.9917, 0.9988], ["Si", 0.1642, 0.329, 0.9995], ["Si", 0.3314, 0.664, 0.9999], ["Si", 0.333, 0.1623, 0.9985], ["Si", 0.5005, 0.4974, 0.9998], ["Si", 0.6619, 0.8267, 0.0006], ["Si", 0.4968, 0.9945, 0.0009], ["Si", 0.6699, 0.328, 0.0002], ["Si", 0.8315, 0.662, 0.0007], ["Si", 0.8319, 0.1583, 0.9989], ["C", 0.1657, 0.6636, 0.0145], ["C", 0.3314, 0.9969, 0.0144], ["C", 0.1642, 0.1612, 0.0128], ["C", 0.3328, 0.4972, 0.0133], ["C", 0.4974, 0.8291, 0.0145], ["C", 0.5014, 0.3305, 0.0132], ["C", 0.6647, 0.6621, 0.0144], ["C", 0.831, 0.9936, 0.0143], ["C", 0.6654, 0.1607, 0.0142], ["C", 0.8324, 0.4961, 0.0146], ["C", 0.9976, 0.8291, 0.0145], ["C", 0.9984, 0.3288, 0.014], ["Si", 0.1665, 0.6661, 0.0574], ["Si", 0.3328, 0.9998, 0.0573], ["Si", 0.1659, 0.1652, 0.0566], ["Si", 0.3332, 0.4997, 0.0569], ["Si", 0.4995, 0.8327, 0.0575], ["Si", 0.5004, 0.3329, 0.0569], ["Si", 0.6662, 0.6657, 0.0574], ["Si", 0.8332, 0.9991, 0.0571], ["Si", 0.6665, 0.1655, 0.0572], ["Si", 0.8329, 0.4991, 0.0574], ["Si", 0.9996, 0.8329, 0.0574], ["Si", 0.9996, 0.3321, 0.057], ["C", 0.1667, 0.5, 0.0716], ["C", 0.3333, 0.8333, 0.0716], ["C", 0.1667, 1.0, 0.0716], ["C", 0.3333, 0.3333, 0.0716], ["C", 0.5, 0.6667, 0.0716], ["C", 0.5, 0.1667, 0.0716], ["C", 0.6667, 0.5, 0.0716], ["C", 0.8333, 0.8333, 0.0716], ["C", 0.6667, 1.0, 0.0716], ["C", 0.8333, 0.3333, 0.0716], ["C", 0.0, 0.6667, 0.0716], ["C", 0.0, 0.1667, 0.0716], ["Si", 0.1667, 0.5, 0.1147], ["Si", 0.3333, 0.8333, 0.1147], ["Si", 0.1667, 1.0, 0.1147], ["Si", 0.3333, 0.3333, 0.1147], ["Si", 0.5, 0.6667, 0.1147], ["Si", 0.5, 0.1667, 0.1147], ["Si", 0.6667, 0.5, 0.1147], ["Si", 0.8333, 0.8333, 0.1147], ["Si", 0.6667, 1.0, 0.1147], ["Si", 0.8333, 0.3333, 0.1147], ["Si", 0.0, 0.6667, 0.1147], ["Si", 0.0, 0.1667, 0.1147], ["C", 0.1667, 0.6667, 0.1291], ["C", 0.3333, 0.0, 0.1291], ["C", 0.1667, 0.1667, 0.1291], ["C", 0.3333, 0.5, 0.1291], ["C", 0.5, 0.8333, 0.1291], ["C", 0.5, 0.3333, 0.1291], ["C", 0.6667, 0.6667, 0.1291], ["C", 0.8333, 0.0, 0.1291], ["C", 0.6667, 0.1667, 0.1291], ["C", 0.8333, 0.5, 0.1291], ["C", 0.0, 0.8333, 0.1291], ["C", 0.0, 0.3333, 0.1291], ["Si", 0.1667, 0.6667, 0.1721], ["Si", 0.3333, 0.0, 0.1721], ["Si", 0.1667, 0.1667, 0.1721], ["Si", 0.3333, 0.5, 0.1721], ["Si", 0.5, 0.8333, 0.1721], ["Si", 0.5, 0.3333, 0.1721], ["Si", 0.6667, 0.6667, 0.1721], ["Si", 0.8333, 0.0, 0.1721], ["Si", 0.6667, 0.1667, 0.1721], ["Si", 0.8333, 0.5, 0.1721], ["Si", 0.0, 0.8333, 0.1721], ["Si", 0.0, 0.3333, 0.1721], ["C", 1.0, 0.5, 0.1863], ["C", 0.1667, 0.8333, 0.1863], ["C", 0.0, 0.0, 0.1863], ["C", 0.1667, 0.3333, 0.1863], ["C", 0.3333, 0.6667, 0.1863], ["C", 0.3333, 0.1667, 0.1863], ["C", 0.5, 0.5, 0.1863], ["C", 0.6667, 0.8333, 0.1863], ["C", 0.5, 1.0, 0.1863], ["C", 0.6667, 0.3333, 0.1863], ["C", 0.8333, 0.6667, 0.1863], ["C", 0.8333, 0.1667, 0.1863], ["Si", 1.0, 0.5, 0.2294], ["Si", 0.1667, 0.8333, 0.2294], ["Si", 0.0, 0.0, 0.2294], ["Si", 0.1667, 0.3333, 0.2294], ["Si", 0.3333, 0.6667, 0.2294], ["Si", 0.3333, 0.1667, 0.2294], ["Si", 0.5, 0.5, 0.2294], ["Si", 0.6667, 0.8333, 0.2294], ["Si", 0.5, 1.0, 0.2294], ["Si", 0.6667, 0.3333, 0.2294], ["Si", 0.8333, 0.6667, 0.2294], ["Si", 0.8333, 0.1667, 0.2294], ["C", 0.1667, 0.6667, 0.2438], ["C", 0.3333, 0.0, 0.2438], ["C", 0.1667, 0.1667, 0.2438], ["C", 0.3333, 0.5, 0.2438], ["C", 0.5, 0.8333, 0.2438], ["C", 0.5, 0.3333, 0.2438], ["C", 0.6667, 0.6667, 0.2438], ["C", 0.8333, 0.0, 0.2438], ["C", 0.6667, 0.1667, 0.2438], ["C", 0.8333, 0.5, 0.2438], ["C", 0.0, 0.8333, 0.2438], ["C", 0.0, 0.3333, 0.2438], ["H", 0.1667, 0.6667, 0.2682], ["H", 0.3333, 0.0, 0.2682], ["H", 0.1667, 0.1667, 0.2682], ["H", 0.3333, 0.5, 0.2682], ["H", 0.5, 0.8333, 0.2682], ["H", 0.5, 0.3333, 0.2682], ["H", 0.6667, 0.6667, 0.2682], ["H", 0.8333, 0.0, 0.2682], ["H", 0.6667, 0.1667, 0.2682], ["H", 0.8333, 0.5, 0.2682], ["H", 0.0, 0.8333, 0.2682], ["H", 0.0, 0.3333, 0.2682], ["Hf", 0.5052, 0.1857, 0.6894], ["O", 0.3599, 0.9855, 0.8054], ["O", 0.6525, 0.8171, 0.9634], ["N", 0.5199, 0.8916, 0.7729], ["N", 0.9147, 0.0759, 0.8408], ["N", 0.3498, 0.1724, 0.9593], ["N", 0.5141, 0.5297, 0.6621], ["Hf", 0.9396, 0.9182, 0.8173], ["Ta", 0.9983, 0.8425, 0.6916], ["Hf", 0.8247, 0.715, 0.7515], ["Hf", 0.7901, 0.5713, 0.8164], ["N", 0.6289, 0.386, 0.8423], ["O", 0.1336, 0.0279, 0.7158], ["N", 0.5672, 0.9628, 0.8407], ["N", 0.9512, 0.435, 0.7226], ["N", 0.2475, 0.2603, 0.8942], ["O", 0.0303, 0.0206, 0.6617], ["O", 0.9727, 0.4092, 0.8955], ["O", 0.8084, 0.1289, 0.7778], ["Hf", 0.4145, 0.0688, 0.7631], ["O", 0.1749, 0.3322, 0.9621], ["O", 0.1049, 0.4268, 0.8371], ["O", 0.678, 0.8337, 0.6602], ["N", 0.4166, 0.013, 0.7186], ["Hf", 0.1282, 0.1553, 0.7552], ["O", 0.6599, 0.3142, 0.7211], ["O", 0.9946, 0.4934, 0.9635], ["Hf", 0.9883, 0.7566, 0.9282], ["O", 0.494, 0.0087, 0.662], ["N", 0.1595, 0.826, 0.9613], ["O", 0.0953, 0.9406, 0.901], ["O", 0.4044, 0.496, 0.7729], ["O", 0.653, 0.8882, 0.8953], ["O", 0.1513, 0.8422, 0.6638], ["O", 0.6028, 0.2097, 0.781], ["O", 0.6859, 0.56, 0.717], ["O", 0.5306, 0.3434, 0.9135], ["O", 0.8352, 0.8527, 0.714], ["Ta", 0.974, 0.3003, 0.6953], ["Hf", 0.2064, 0.2007, 0.6865], ["O", 0.8146, 0.7826, 0.9146], ["O", 0.9173, 0.1092, 0.9023], ["Ta", 0.4146, 0.8336, 0.8124], ["N", 0.2524, 0.6442, 0.7852], ["Hf", 0.8287, 0.5035, 0.6941], ["O", 0.4819, 0.988, 0.9629], ["O", 0.9264, 0.4196, 0.7837], ["O", 0.434, 0.666, 0.8319], ["N", 0.5507, 0.8262, 0.7123], ["Hf", 0.7502, 0.0795, 0.8709], ["Hf", 0.6579, 0.5758, 0.926], ["O", 0.6696, 0.504, 0.7724], ["Hf", 0.5629, 0.1675, 0.828], ["Hf", 0.0693, 0.0955, 0.8784], ["O", 0.5014, 0.497, 0.9612], ["Hf", 0.8079, 0.9591, 0.9364], ["O", 0.9753, 0.969, 0.9613], ["O", 0.8216, 0.5393, 0.9133], ["N", 0.9591, 0.7045, 0.7851], ["O", 0.6735, 0.3442, 0.6617], ["Hf", 0.7176, 0.9508, 0.7474], ["O", 0.3901, 0.9792, 0.9093], ["N", 0.8342, 0.1487, 0.9599], ["Hf", 0.9343, 0.2542, 0.8138], ["O", 0.6843, 0.3144, 0.9622], ["Ta", 0.6198, 0.6743, 0.689], ["N", 0.5354, 0.5654, 0.8881], ["Ta", 0.2958, 0.8078, 0.9378], ["O", 0.3437, 0.1642, 0.6586], ["N", 0.8383, 0.6819, 0.6656], ["O", 0.4109, 0.2981, 0.7064], ["O", 0.8501, 0.1821, 0.6618], ["O", 0.4091, 0.1318, 0.8606], ["Hf", 0.0992, 0.575, 0.8663], ["N", 0.1063, 0.2648, 0.7192], ["O", 0.8084, 0.1483, 0.7199], ["O", 0.3294, 0.6775, 0.9621], ["O", 0.2503, 0.7737, 0.8469], ["N", 0.1555, 0.7222, 0.9054], ["Hf", 0.2771, 0.4722, 0.8095], ["N", 0.3468, 0.2198, 0.7621], ["Hf", 0.3224, 0.3215, 0.9371], ["Ta", 0.3951, 0.8397, 0.6959], ["O", 0.6973, 0.2075, 0.9051], ["O", 0.3393, 0.703, 0.662], ["O", 0.9764, 0.4769, 0.6636], ["O", 0.1143, 0.2796, 0.7884], ["O", 0.9468, 0.9655, 0.7709], ["Hf", 0.7869, 0.2806, 0.7521], ["N", 0.7639, 0.7382, 0.8329], ["N", 0.9813, 0.7015, 0.7211], ["O", 0.8279, 0.6587, 0.9635], ["O", 0.2598, 0.7026, 0.7257], ["N", 0.9277, 0.5717, 0.8502], ["Hf", 0.8738, 0.3289, 0.9367], ["O", 0.1482, 0.3296, 0.6615], ["N", 0.776, 0.2461, 0.8432], ["O", 0.6596, 0.7532, 0.7619], ["Hf", 0.6044, 0.7377, 0.8612], ["Hf", 0.513, 0.1622, 0.9344], ["Hf", 0.4175, 0.6829, 0.7515], ["O", 0.3397, 0.3579, 0.8322], ["Hf", 0.7759, 0.402, 0.8749], ["O", 0.1104, 0.9744, 0.844], ["Ta", 0.4944, 0.4201, 0.7457], ["Hf", 0.2471, 0.9287, 0.8722], ["O", 0.4562, 0.5538, 0.7206], ["Hf", 0.0667, 0.6114, 0.76], ["Hf", 0.4404, 0.3535, 0.8679]]}, "definitions": "The barrier for holes is the channel's valence edge less the insulator's, and that for electrons is the insulator's conduction edge less the channel's. By our own rule, the glass's valence edge passes over one filled level for every 20 anions, which in oxides usually puts it 0.2 to 0.7 eV under the highest, and with nitrogen can put it further. Its conduction edge passes over up to as many empty levels that are spread over fewer than ten atoms.", "run_times": ["r²SCAN and HSE06 on the channel's crystal (8 atoms): 8 s on 16 vCPUs (Intel Xeon).", "melt, quench and vibrations of the glass with PET-MAD, 6 runs (99 atoms): 2,297 to 2,352 s each on 4 vCPUs (AMD EPYC).", "r²SCAN relaxation of the glass in the DFT code, 6 runs (99 atoms): 277 to 513 s each on 16 vCPUs (Intel Xeon).", "levels of the glass in the DFT code, once with HSE06 and twice with dielectric-dependent PBE0, 6 runs (99 atoms): 551 to 1,464 s each on 16 vCPUs (Intel Xeon).", "melt and quench of the insulator on the channel with PET-MAD, 10 runs (277 atoms): 806 to 3,951 s each on 16 vCPUs (AMD EPYC, Intel Xeon).", "r²SCAN relaxation of the stack in the DFT code, 10 runs (373 atoms): 247 to 814 s each on 16 vCPUs (Intel Xeon)."]}